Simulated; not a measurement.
{"property": "binding energies and charge levels of a defect pair", "host": "germanium", "formula": "Ge", "space_group": "Fd-3m", "defect": "Ga on a site of Ge next to an interstitial Li", "symbol": "Ga_Ge–Li_i", "method": "The defects' values and the gaps are calculated by DFT, and not measured. The main ones are the hybrid HSE06's, with r²SCAN's beside them where those were obtained. The program is the DFT code, a plane-wave PAW code, at 420 eV, with one mean-value k-point in each supercell. In every functional the cell is held at r²SCAN's lattice, and the host's sites and the distances between them are r²SCAN's. At each charge r²SCAN relaxed many starts in the small cell (sites, bonds made or broken, spins and random moves), and the best of those in the main cell. HSE06 then relaxed the best few at the charges that might be stable, with further starts where a carrier might settle on one atom. In the main cell the lowest states' energies add r²SCAN's change from that k-point to a 2×2×2 mesh. Charged cells have Kumagai and Oba's correction (Phys. Rev. B 89, 195205), by our own code, with the static permittivity. Band edges are the perfect crystal's in the same functional, a hybrid's from a coarse mesh plus r²SCAN's change to a fine one, and they aren't shifted to the measured gap. As a check of the size, r²SCAN's lowest structures were relaxed again in the large cell. There is no spin–orbit coupling, dispersion term or vibrational energy. Each run's spin is collinear and fixed. Open shells with no net spin were tried only on dangling bonds in a covalent crystal, or where some moments had turned over by themselves. Holes on separate anions were mostly tried only with parallel spins, so their net spin is undecided.", "known_error": "Against 60 measured levels of pairs, most of them in Si and none a deep one in an oxide, this method's HSE06 missed by 0.09 eV on average and by at most 0.42, so close levels or spins may be in the wrong order, and 14 of the 60 came out metastable or at or beyond a band's edge. Against 18 measured binding energies HSE06 missed by 0.21 eV on average and by at most 0.74, nearly always binding too strongly. Other functionals' values weren't checked against measurements. Levels in wide-gap oxides and nitrides are probably less sure, since they move with the share of exact exchange. The large cell moved about 95% of r²SCAN's levels and bindings by 0.09 eV or less, though it tends to move a layered host's further. Searching 61 defects again, with three times the random moves, found a lower state in HSE06 for 5 of them, by 0.2 to 0.5 eV, and at 7 of 183 stable charges.", "definitions": "The two parts are nearest neighbours of their kinds of site, and an interstitial lies beside its partner or on an atom beside it. A binding energy is the separate parts' energy less the pair's, so it's positive where they attract. At a fixed charge the parts share it in the cheapest way that their counted states allow, which may leave a hole (h⁺) or an electron (e⁻) to the crystal. At a given Fermi level each has its own stable charge, and electrons come and go at that level. A neutral defect is the lowest of its neutral state and its charged ones with their carriers given to the crystal, at the band's edge or self-trapped. Each charge has the lowest sites, shape and spin that were found for it, so a level may join states on unlike sites. Levels are thermodynamic. Stable charges, structures and unlabelled values are HSE06's. A level at or just beyond an edge is of a localised state, and may lie inside the real gap, above all where HSE06's is too narrow. Another functional's values are for the same charges, from its own valence band, and may lie outside its own gap. They're left out where no such state was obtained in it, or its lowest isn't counted. A state isn't counted if a carrier has over 30% of its weight spread on the far half of the atoms, so shallow, hydrogen-like levels are missing, and such a donor or acceptor shows as charged across the gap. Nor is one in which the host breaks down at an extreme charge, by joining its anions with more holes than the parts bring or by further atoms leaving their sites, though most that have a milder charge's shape do count, as do most pairs with v_O at +2. Such states weren't searched in full. A state's energy is its cell's less the perfect cell's, with its electrons exchanged at the valence band's top and no reservoir for its atoms. Its nearest atoms are in Å from its middle. An atom's moment is the spin in its share of the cell, which can be a neighbour's dangling bond's. A small v is a vacancy.", "notes_with_values_in_HSE06_unless_they_name_another_method": [], "band_gap_eV": {"HSE06": 0.75, "r2SCAN": 0.35}, "binding_energies": {"at_fixed_charge": [{"reaction": "Ga_Ge(-1) + Li_i(+1) → Ga_Ge–Li_i(0)", "binding_eV": {"HSE06": 0.38, "r2SCAN": 0.37, "r2SCAN_in_the_large_cell": 0.37}}], "by_fermi_level_in_HSE06": [{"fermi_level": "the valence band's top", "reaction": "Ga_Ge(-1) + Li_i(+1) → Ga_Ge–Li_i(0)", "binding_eV": {"HSE06": 0.38}}, {"fermi_level": "mid-gap", "reaction": "Ga_Ge(-1) + Li_i(+1) → Ga_Ge–Li_i(0)", "binding_eV": {"HSE06": 0.38}}, {"fermi_level": "the conduction band's bottom", "reaction": "Ga_Ge(-1) + Li_i(+1) → Ga_Ge–Li_i(0)", "binding_eV": {"HSE06": 0.38}}], "between_neutral_defects_in_HSE06": {"binding_eV": {"HSE06": 1.13}, "with_their_carriers_in_the_crystal": ["Ga_Ge(-1)", "Li_i(+1)"]}}, "stable_charges_in_HSE06": [0], "charge_transition_levels": [], "parts_alone": {"Ga_Ge": {"stable_charges_in_HSE06": [-1], "charge_transition_levels": []}, "Li_i": {"stable_charges_in_HSE06": [1], "charge_transition_levels": []}}, "states": [{"method": "HSE06, with r²SCAN's change to the finer mesh in its energy", "charge": 0, "stable_for_fermi_levels_eV": [0.0, 0.75], "net_spin_μB": 0, "structure": "One Ga lies on a 4-fold site of Ge, with 4 Ge at 2.40 to 2.49 Å and 1 Li at 2.49 Å. One Li lies between the sites, with 1 Ga at 2.49 Å and 9 Ge at 2.57 to 2.90 Å. Those two atoms are 2.49 Å apart.", "energy_eV": {"HSE06": 307.215}, "of_which_Kumagai_Oba_correction_eV": 0, "nearest_atoms": ["Ga 0.72 -0.72 -0.72", "Li -0.72 0.72 0.72", "Ge 2.10 -2.11 -2.10", "Ge 2.07 0.75 0.76", "Ge -0.76 0.75 -2.07", "Ge -0.76 -2.07 0.76", "Ge -2.23 2.23 -0.71", "Ge 0.71 2.23 2.23", "Ge -2.23 -0.72 2.23", "Ge -0.77 3.61 0.77", "Ge -3.62 0.76 0.77", "Ge -0.77 0.76 3.62"], "next_state_found": {"method": "HSE06, with r²SCAN's change to the finer mesh in its energy", "higher_by_eV": {"HSE06": 0.08}, "net_spin_μB": 0, "structure": "One Li lies between the sites, with 9 Ge at 2.51 to 2.91 Å and 1 Ga at 2.80 Å. One Ga lies on a 4-fold site of Ge, with 4 Ge at 2.43 to 2.48 Å and 1 Li at 2.80 Å. Those two atoms are 2.80 Å apart."}}], "search": {"charges_tried": [-2, -1, 0, 1, 2], "r2SCAN_relaxations_in_the_small_cell": 234, "r2SCAN_relaxations_in_the_main_cell": 13, "HSE06_relaxations": 2}, "host_crystal": {"lattice": "relaxed in r²SCAN", "primitive_cell_Å": ["0.0000 2.8377 -2.8377", "-2.8373 -2.8377 0.0000", "0.0000 2.8377 2.8377"], "atoms_Å": ["Ge -2.1280 0.7094 -2.1283", "Ge -0.7093 2.1283 2.1283"], "static_permittivity_in_r2SCAN_xx_yy_zz": [17.6, 17.6, 17.6], "supercells": {"small": {"atoms": 64, "nearest_image_Å": 11.3}, "main": {"atoms": 216, "nearest_image_Å": 17.0, "matrix": [[3, 6, 3], [3, 0, 3], [3, 0, -3]], "k_point": [0.23, -0.23, -0.25]}, "large": {"atoms": 440, "nearest_image_Å": 23.7}}}, "run_times": ["search of many r²SCAN relaxations, four at a time, in the small cell, 9 runs (64 to 65 atoms): 505 to 2,564 s each on 16 vCPUs (AMD EPYC).", "r²SCAN relaxation, in the main cell: 79 s on 32 vCPUs (AMD EPYC).", "r²SCAN relaxation, in the main cell, 13 runs: 6 to 11 s each on one H100.", "HSE06 band edges, in the primitive cell (2 atoms): 10 s on 32 vCPUs (AMD EPYC).", "r²SCAN band edges, in the primitive cell, 2 runs (2 atoms): 6 to 20 s each on 32 vCPUs (AMD EPYC).", "HSE06 relaxation, in the main cell, 3 runs: 16 to 18 s each on one H100.", "r²SCAN single point, in the main cell on 2×2×2 k-points: 239 s on 32 vCPUs (AMD EPYC).", "r²SCAN single point, in the main cell on 2×2×2 k-points, 8 runs: 10 to 19 s each on one H100.", "r²SCAN single point, in the main cell, 2 runs: 5 s each on one H100.", "r²SCAN relaxation, in the large cell, 2 runs: 14 to 16 s each on one H100."]}